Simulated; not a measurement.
{"formula": "ZnCoGe2O6", "space_group": "P2_1/c", "property": "effective masses", "method": {"name": "r²SCAN+U without spin–orbit coupling or phonons, as the bare bands' conductivity masses, averaged over each edge's carriers at 300 K", "program": "The DFT code and BoltzTraP2 26.3.1"}, "notes": ["A carrier's mass is the harmonic mean over directions.", "The distance to the next band is the least at one k-point, among the states within 0.1 eV of the edge.", "The moments are held in their order, which a real crystal may have lost at 300 K. Another order, even of nearly the same energy, can halve or double a heavy mass.", "Values are capped at 50 mₑ. A heavier mass is only rough, and the interpolation's noise can make it far too light.", "These masses can depend strongly on the U, and with the same U two codes differed by a quarter in one of our tests. Real carriers in such a crystal may hop as small polarons, which are left out.", "Coordinates of k are in the reciprocal axes of the conventional cell.", "The remaining notes are on the crystal's structure and ground state.", "In our tests on oxides, the gap in r²SCAN with a U missed measured ones by 0.5 eV on average, and was about as often too wide as too narrow.", "r²SCAN+U can choose the wrong magnetic order, or give one to a crystal that really has none."], "caution": "Some of these results are doubtful; see the notes after them.", "structure": {"cell": {"a": 9.644, "b": 9.111, "c": 5.408, "beta": 102.67}, "sites": [["Zn", "4e", 0.2441, 0.0005, 0.4567], ["Co", "4e", 0.2468, 0.1549, 0.9632], ["Ge", "4e", 0.059, 0.6634, 0.3231], ["Ge", "4e", 0.4535, 0.6584, 0.7525], ["O", "4e", 0.1123, 0.6826, 0.6599], ["O", "4e", 0.1274, 0.1643, 0.246], ["O", "4e", 0.141, 0.5108, 0.2314], ["O", "4e", 0.3618, 0.1656, 0.6828], ["O", "4e", 0.3745, 0.0126, 0.2136], ["O", "4e", 0.3802, 0.7169, 0.0101]], "relaxed_in": "r²SCAN+U (U = 2.3 eV on Co)", "starting_structure": "a calculated one from the Materials Project"}, "values": {"electron_mass_mₑ": 0.34, "electron_masses_by_direction_mₑ": {"at 20° from c": 0.32, "along [101]": 0.35, "along b": 0.35}, "electron_density_of_states_mass_mₑ": 0.33, "effective_density_of_conduction_states_at_300_K_per_cm3": 4.8e+18, "conduction_bottom_at": "Γ", "distance_to_the_next_conduction_band_of_its_spin_eV": 1.32, "hole_mass_mₑ": 15, "hole_masses_by_direction_mₑ": {"at 3° from c": 6.6, "along b": 25, "at 3° from the normal to the bc plane": "over 50"}, "hole_density_of_states_mass_mₑ": 8.5, "effective_density_of_valence_states_at_300_K_per_cm3": 6.2e+20, "valence_top_at": "zone-boundary point k = (0.5, 0.5, 0)", "distance_to_the_next_valence_band_of_its_spin_eV": 0.01}, "ground_state": {"method": "r²SCAN+U", "program": "dft", "energy_above_hull_meV_per_atom": 42, "magnetic_order": "antiferromagnetic"}, "notes_on_the_results": {"notes": ["Holes, whose edge lies at the zone-boundary point k = (0.5, 0.5, 0): 6.58 mₑ at 3° from c, 24.8 along b and 100 at 3° from the normal to the bc plane, with a harmonic mean of 14.8. Their density-of-states mass, with all bands and valleys, is 8.48 mₑ. At the edge's own wavevector, the next band of its spin lies 0.14 eV lower. Among the states within 0.1 eV of the edge, that vertical distance falls to about 0.01 eV."], "on_the_method": {"known_error": "We have no test on magnets or on bands as narrow as its holes', whose masses depend strongly on the functional and the U, and whose real carriers often hop as small polarons."}}, "run_times": {"this_property": ["r²SCAN+U single point with band energies, 8 runs (40 atoms, 84 k-points, spin-polarised): from 2.9 min (bands at 48 k-points) to 8.1 min (bands at 160 k-points) on 16 vCPUs (Intel Xeon), summing to 48 min.", "BoltzTraP2, band interpolation and Boltzmann transport (40 atoms, 14 bands, 307 irreducible k-points): 24 s on 4 vCPUs (AMD EPYC).", "Together these used 13 vCPU-hours."]}}